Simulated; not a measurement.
{"formula": "Zr2CoSi", "space_group": "Amm2", "property": "electric field gradients and quadrupole couplings", "method": {"name": "r²SCAN", "program": "dft", "known_error": "In our tests on 74 crystals, none a known magnet or with a U, 83 quadrupole couplings lay typically 10% from the measured ones, but small ones can be far off, and in four salts with nearly degenerate d orbitals Fe's Mössbauer splittings were mostly 1.6 to 3 times too large."}, "notes": ["The gradients are for atoms at rest. Vzz is the tensor's principal value of largest size. A coupling is the size of eQVzz/h, for the isotope's tabulated quadrupole moment Q (Stone, IAEA, INDC(NDS)-0833, 2021). A site's number counts its element's sites in the structure's order.", "The gradients are those of the magnetic state, whose order, uneven filling of the orbitals or slight distortion can give a site a gradient or an asymmetry that the structure's symmetry forbids. Where it makes a site's atoms differ, the largest is given. An NQR line leaves out the hyperfine field of that order, which would split it.", "The remaining notes are on the crystal's structure and ground state.", "r²SCAN puts the magnetic metals Cr, Fe and Co too low in energy beside many of their compounds, so one that has been made can seem unstable, most of all where that element is among its competing phases.", "r²SCAN can give a metal moments that are too large, or that the real one lacks, and can choose the wrong order."], "caution": "Some of these results are doubtful; see the notes after them.", "structure": {"cell": {"a": 3.846, "b": 3.631, "c": 10.03}, "sites": [["Zr", "2a", 0, 0, 0], ["Zr", "2b", 0.5, 0, 0.2863], ["Co", "2a", 0, 0, 0.7251], ["Si", "2b", 0.5, 0, 0.5714]], "relaxed_in": "r²SCAN", "starting_structure": "a calculated one from the Alexandria database"}, "values": {"sites": {"Zr1": {"Vzz_1e21_V_per_m2": -3.67, "asymmetry": 0.79, "isotope": "91Zr", "quadrupole_coupling_size_MHz": 15.6, "highest_NQR_line_MHz": 4.28}, "Zr2": {"Vzz_1e21_V_per_m2": 1.13, "asymmetry": 0.11, "isotope": "91Zr", "quadrupole_coupling_size_MHz": 4.81, "highest_NQR_line_MHz": 1.44}, "Co": {"Vzz_1e21_V_per_m2": 4.63, "asymmetry": 0.38, "Vzz_axis": "along b", "isotope": "59Co", "quadrupole_coupling_size_MHz": 47.0, "highest_NQR_line_MHz": 9.92}, "Si": {"Vzz_1e21_V_per_m2": 0.43, "asymmetry": 0.56}}}, "ground_state": {"method": "r²SCAN", "program": "dft", "energy_above_hull_meV_per_atom": 72, "magnetic_order": "antiferromagnetic"}, "notes_on_the_results": {"notes": ["By Löwdin's projections, Co's d orbitals hold 7.78 electrons, and dxy + dx²−y² − (dxz + dyz)/2 − dz² is +0.01, with z along the axis of Vzz. These counts move charge from anions to cations, so they compare only between sites with like neighbours, and to about 0.03 electron. A positive imbalance makes Vzz more positive, but uneven p orbitals, which aren't counted, often outweigh it.", "At Zr1, Zr2 and Si, a coarser mesh of k-points may change the gradient by up to a quarter, or by 0.04 × 10²¹ V/m² where it is small."]}, "run_times": {"this_property": ["r²SCAN single point with electric field gradients, 2 runs (8 atoms, spin-polarised): 42 s (1,500 k-points) and 78 s (3,024 k-points) on 16 vCPUs (AMD EPYC).", "r²SCAN single point (8 atoms, 768 k-points, spin-polarised): 30 s on 16 vCPUs (AMD EPYC).", "Together these used 40 vCPU-minutes."]}}